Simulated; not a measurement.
{"molecule": "HfCpCl", "what": "How chloro(cyclopentadienyl)hafnium ionises, takes up an electron and breaks into ions, in the gas", "formula": "C5H5ClHf", "ligands": {"Cp": "cyclopentadienyl"}, "about": "Each species is calculated as one molecule in vacuum, in its lowest form found. Molecules are chosen to fill series, and some have never been made.", "series": ["The ions of MCpCl, in the gas", "The ions of HfClX, in the gas", "The ions of HfCpX, in the gas", "The ions of HfCpₙCl, in the gas", "The ions of HfCp₂₋ₙClₙ, in the gas", "The ions of HfCpClₙ, in the gas", "Ions by the loss of Cp from MCpCl, in the gas", "Ions by the loss of X from HfClX, in the gas", "Ions by the loss of Cp from HfCpX, in the gas", "Ions by the loss of Cp from HfCpClₙ, in the gas", "Ions by the loss of Cl from MCpCl, in the gas", "Ions by the loss of Cl from HfClX, in the gas", "Ions by the loss of X from HfCpX, in the gas", "Ions by the loss of Cl from HfCpₙCl, in the gas", "Ions by the loss of Cl from HfCpClₙ, in the gas"], "method": {"program": "PySCF 2.15.1, with density fitting. Our own code converges most of its orbitals, by direct minimisation, moves the atoms, and does some of its sums in a faster order.", "structures": "Relaxed in ωB97X-D3(BJ) and def2-TZVP (def2-SVP on C and H past 12 atoms), with core potentials beyond Kr, and with diffuse s and p functions for an anion. Differences of its forces gave the harmonic vibrations. Hirshfeld's charges and spins rest on spherical, spin-restricted Hartree–Fock atoms in their ground configurations, with fractional fillings.", "search": "A neutral's shapes, conformers and spins were searched with the learned potential OrbMol-v2, and then with DFT. Each ion was relaxed in its likely spins, first in def2-SVP, from the neutral's structure, from forms that the potential proposed and, with up to 8 atoms, from stretched and bent ones. It's the lowest form that any start reached, even if its bonds changed. Other isomers weren't searched for, and may lie lower.", "energies": "Differences of single points on those structures, with all electrons and scalar relativity (X2C), in x2c-TZVPPall with diffuse s, p and d functions (on H, x2c-TZVPall with a diffuse s). Each electronic state is the lowest found in ωB97X-D3(BJ), and the other methods start from it. Open shells are unrestricted, and so is a singlet where that was found to lower it. The main method is ωB97M-V, whose VV10 term is added after convergence, and B2GP-PLYP is a double hybrid. Each species has the spin that is lowest in ωB97M-V, unless all three other functionals put another lower. PBE0, and r²SCAN more so, tend to spread a hole or an extra electron too widely, which makes such ions too stable. An anion counts only if it holds its electron, in ωB97M-V and at its own structure, since the energy of one that doesn't depends on the basis.", "CCSD(T)": "On BHandHLYP's determinant of the same state, in x2c-QZVPPall with diffuse s to f functions (on H, x2c-TZVPPall with diffuse s and p). The empty orbitals are cut to the natural ones with fillings over about 10⁻⁴, and MP2 adds the rest. The valence is correlated, with the outer core of groups 1 to 12 and the filled d shell of groups 13 and 14. It isn't extrapolated to a complete basis.", "shared_terms": "Every method's value includes the same spin–orbit shift, from two-component X2C with Boettger's screening, in a split-valence basis, with 30% exact and 70% non-collinear Slater exchange, whose spin part is scaled where a transition metal's spin would otherwise change. In tests that scaling itself lowered a state by up to 0.14 eV (2% of an ionisation energy), and which states had it isn't recorded. The shift can also miss much of a degenerate level's lowering, which matters most in small radicals of heavy metals. Adiabatic values and thresholds are for 0 K, with the same unscaled zero-point energies. Vertical ones have none. An affinity is positive where the anion lies below the neutral.", "neutrals_whose_search_was_refined_in_PBE0-D3(BJ)_in_dft": ["HfCl", "Cp"]}, "checks_against_measurements": ["On 24 measured vertical ionisation energies of transition metals' compounds (d⁰ and d¹⁰ halides and oxides, metallocenes and two carbonyls), ωB97M-V is off by a mean of 0.22 eV (2.3%), which passes the limit of 5% that was set beforehand, as do its trends. It had no case like this one, so this counts as unchecked.", "On 23 measured adiabatic ionisation energies of transition metals' compounds (small oxides, carbonyls, Cp compounds and three monofluorides), ωB97M-V is off by a mean of 0.22 eV (2.9%), which passes the limit of 5% that was set beforehand, as do its trends. It had no case like this one, so this counts as unchecked.", "On 36 measured adiabatic electron affinities of transition metals' compounds (mostly oxides and carbonyls, with only two halides), ωB97M-V is off by a mean of 0.20 eV (9.8%), which passes the limit of 12% that was set beforehand, as do its trends. It had no case like this one, so this counts as unchecked.", "On 14 measured vertical detachment energies (two thirds of them of metal halides' closed-shell anions), ωB97M-V is off by a mean of 0.13 eV (2.7%), but that is too few to judge. It gave no value for 1 more. Its mean signed error is -2.0%, and its largest is 0.22 eV. Its differences between related molecules are 17% off, and 5 of the 5 that are clearly not zero have the right sign. The other methods' mean errors are PBE0-D3(BJ) 11.1% on 14, r²SCAN-D4 15.0% on 14, B2GP-PLYP-D3(BJ) 5.4% on 14, CCSD(T) 1.2% on 14.", "On 16 measured thresholds of dissociative ionisation (of halomethanes, three hydrides and three carbonyls), ωB97M-V is off by a mean of 0.25 eV (2.1%), which passes the limit of 3% that was set beforehand, as do its trends. It had no case like this one, so this counts as unchecked.", "Vertical affinities and the other thresholds have no check of their own."], "check_of_the_search": "120 of these molecules, of up to 25 atoms, were drawn at random and calculated again from other starts, with twice the search. Of 63 main-group ones, 59 kept their ionisation energies and adiabatic affinity within 0.05 eV (about 0.5% of an ionisation energy), and in 1 a value changed by over 0.2 eV or only one search found the ion. Of 57 with a transition metal, 54 kept their ionisation energies and adiabatic affinity within 0.05 eV (about 0.5% of an ionisation energy), and in none a value changed by over 0.2 eV or only one search found the ion.", "check_in_a_second_code": "Psi4 1.11 repeated ωB97M-V's single points for 56 small molecules drawn at random, from its own first guess and with no search for the electronic state. Of 99 adiabatic ionisation energies and affinities, 88 agree within 0.02 eV (about 0.2% of an ionisation energy, or 1% of an affinity), and 9 differ by over 0.1 eV. In 8 of those Psi4's total energies are the higher, as they would be if it stopped in a higher state. The median difference is 0.3 meV. ", "doubts": ["Some of these results are doubtful; see the notes after them."], "ionisation": {"vertical_ionisation_energy": {"eV": {"ωB97M-V": 6.79, "PBE0-D3(BJ)": 6.72, "r²SCAN-D4": 6.83, "B2GP-PLYP-D3(BJ)": 6.64, "CCSD(T)": 6.73}, "agreement": "They agree on its sign, and span 0.19 eV (3% of ωB97M-V's).", "of_which_eV": {"spin–orbit": 0.09}}, "adiabatic_ionisation_energy": {"eV": {"ωB97M-V": 6.56, "PBE0-D3(BJ)": 6.43, "r²SCAN-D4": 6.44, "B2GP-PLYP-D3(BJ)": 6.46, "CCSD(T)": 6.56}, "agreement": "They agree on its sign, and span 0.13 eV (2% of ωB97M-V's).", "of_which_eV": {"zero-point": 0.03, "spin–orbit": 0.05}}, "the_ion's_relaxation_from_the_neutral's_structure_in_ωB97M-V_eV": -0.22, "the_orbital_that_is_emptied_in_ωB97M-V": {"percent_on": {"Hf 5d": 49, "Hf 6s": 45, "beyond the free atoms' filled and partly filled shells": 4}, "rms_radius_Å": 1.8, "note": "One of the two states is a broken-symmetry singlet, which can make this orbital too local.", "without_that_electron_it_is_a": "doublet"}}, "attachment": {"vertical_electron_affinity": {"eV": {"ωB97M-V": 0.58, "PBE0-D3(BJ)": 0.59, "r²SCAN-D4": 0.67, "B2GP-PLYP-D3(BJ)": 0.69, "CCSD(T)": 0.75}, "agreement": "They agree on its sign, and span 0.17 eV (29% of ωB97M-V's).", "of_which_eV": {"spin–orbit": 0.02}}, "adiabatic_electron_affinity": {"eV": {"ωB97M-V": 0.61, "PBE0-D3(BJ)": 0.62, "r²SCAN-D4": 0.69, "B2GP-PLYP-D3(BJ)": 0.72, "CCSD(T)": 0.8}, "agreement": "They agree on its sign, and span 0.19 eV (31% of ωB97M-V's).", "of_which_eV": {"zero-point": 0.04, "spin–orbit": -0.01}}, "anion's_vertical_detachment_energy": {"eV": {"ωB97M-V": 0.65, "PBE0-D3(BJ)": 0.65, "r²SCAN-D4": 0.7, "B2GP-PLYP-D3(BJ)": 0.75, "CCSD(T)": 0.82}, "agreement": "They agree on its sign, and span 0.17 eV (26% of ωB97M-V's).", "of_which_eV": {"spin–orbit": -0.01}}, "the_ion's_relaxation_from_the_neutral's_structure_in_ωB97M-V_eV": -0.03, "the_extra_electron's_orbital_in_the_relaxed_anion_in_ωB97M-V": {"percent_on": {"Hf 5d": 75, "C 2p": 12, "Hf 6s": 8, "beyond the free atoms' filled and partly filled shells": 5}, "rms_radius_Å": 1.8, "note": "One of the two states is a broken-symmetry singlet, which can make this orbital too local.", "without_that_electron_it_is_a": "singlet"}}, "breaking": {"a_threshold_is": "The least energy that an electron has to bring, for two parts at rest in their lowest forms. An ion can appear later than that, since no barrier or rate of breaking is calculated, and attachment happens only at the molecule's resonances, which aren't calculated either. A negative threshold means that the step gives out energy. To break a bond into neutrals or an ion pair, an electron usually has to excite the molecule first, which can take several eV more than the energy given. Only the breaks that are listed were calculated, and another, such as one within a ligand or the loss of H2 or HX, may need less.", "breaks": [{"parts": [{"species": "HfCl", "name": "hafnium monochloride", "spins": {"HfCl": "doublet", "HfCl⁺": "singlet", "HfCl⁻": "triplet"}, "in_ωB97M-V_eV": {"adiabatic ionisation energy": 6.98, "adiabatic electron affinity": 0.33}}, {"species": "Cp", "name": "cyclopentadienyl radical", "spins": {"Cp": "doublet", "Cp⁺": "triplet", "Cp⁻": "singlet"}, "in_ωB97M-V_eV": {"adiabatic ionisation energy": 8.32, "adiabatic electron affinity": 1.78}}], "thresholds": [{"bond dissociation energy at 0 K": "HfCpCl → HfCl + Cp", "eV": {"ωB97M-V": 4.63, "PBE0-D3(BJ)": 4.7, "r²SCAN-D4": 4.72, "B2GP-PLYP-D3(BJ)": 4.75, "CCSD(T)": 4.58}, "agreement": "They agree on its sign, and span 0.17 eV (4% of ωB97M-V's).", "of_which_eV": {"zero-point": -0.15, "spin–orbit": -0.08}}, {"dissociative ionisation": "e⁻ + HfCpCl → HfCl⁺ + Cp + 2 e⁻", "eV": {"ωB97M-V": 11.61, "PBE0-D3(BJ)": 11.62, "r²SCAN-D4": 11.55, "B2GP-PLYP-D3(BJ)": 11.73, "CCSD(T)": 11.65}, "agreement": "They agree on its sign, and span 0.18 eV (2% of ωB97M-V's).", "of_which_eV": {"zero-point": -0.14, "spin–orbit": 0.03}, "dissociation_energy_of_HfCpCl⁺_into_these_in_ωB97M-V_eV": 5.05}, {"dissociative ionisation": "e⁻ + HfCpCl → HfCl + Cp⁺ + 2 e⁻", "eV": {"ωB97M-V": 12.95, "PBE0-D3(BJ)": 12.94, "r²SCAN-D4": 12.91, "B2GP-PLYP-D3(BJ)": 12.94, "CCSD(T)": 12.97}, "agreement": "They agree on its sign, and span 0.06 eV (0% of ωB97M-V's).", "of_which_eV": {"zero-point": -0.07, "spin–orbit": -0.08}, "dissociation_energy_of_HfCpCl⁺_into_these_in_ωB97M-V_eV": 6.38}, {"dissociative attachment": "e⁻ + HfCpCl → HfCl⁻ + Cp", "eV": {"ωB97M-V": 4.3, "PBE0-D3(BJ)": 4.19, "r²SCAN-D4": 4.12, "B2GP-PLYP-D3(BJ)": 4.4, "CCSD(T)": 4.2}, "agreement": "They agree on its sign, and span 0.28 eV (7% of ωB97M-V's).", "of_which_eV": {"zero-point": -0.16, "spin–orbit": 0.06}, "dissociation_energy_of_HfCpCl⁻_into_these_in_ωB97M-V_eV": 4.92}, {"dissociative attachment": "e⁻ + HfCpCl → HfCl + Cp⁻", "eV": {"ωB97M-V": 2.85, "PBE0-D3(BJ)": 2.96, "r²SCAN-D4": 3.03, "B2GP-PLYP-D3(BJ)": 2.92, "CCSD(T)": 2.76}, "agreement": "They agree on its sign, and span 0.27 eV (9% of ωB97M-V's).", "of_which_eV": {"zero-point": -0.15, "spin–orbit": -0.08}, "dissociation_energy_of_HfCpCl⁻_into_these_in_ωB97M-V_eV": 3.46}, {"ion pair": "e⁻ + HfCpCl → HfCl⁺ + Cp⁻ + e⁻", "eV": {"ωB97M-V": 9.83, "PBE0-D3(BJ)": 9.88, "r²SCAN-D4": 9.86, "B2GP-PLYP-D3(BJ)": 9.89, "CCSD(T)": 9.84}, "agreement": "They agree on its sign, and span 0.06 eV (1% of ωB97M-V's).", "of_which_eV": {"zero-point": -0.14, "spin–orbit": 0.03}}]}, {"parts": [{"species": "HfCp", "name": "(cyclopentadienyl)hafnium", "spins": {"HfCp": "doublet", "HfCp⁺": "singlet", "HfCp⁻": "triplet"}, "in_ωB97M-V_eV": {"adiabatic ionisation energy": 5.97, "adiabatic electron affinity": 0.23}}, {"species": "Cl", "name": "chlorine atom", "spins": {"Cl": "doublet", "Cl⁺": "triplet", "Cl⁻": "singlet"}, "in_ωB97M-V_eV": {"adiabatic ionisation energy": 12.99, "adiabatic electron affinity": 3.59}}], "thresholds": [{"bond dissociation energy at 0 K": "HfCpCl → HfCp + Cl", "eV": {"ωB97M-V": 5.5, "PBE0-D3(BJ)": 5.47, "r²SCAN-D4": 5.58, "B2GP-PLYP-D3(BJ)": 5.52, "CCSD(T)": 5.32}, "agreement": "They agree on its sign, and span 0.26 eV (5% of ωB97M-V's).", "of_which_eV": {"zero-point": -0.04, "spin–orbit": -0.1}}, {"dissociative ionisation": "e⁻ + HfCpCl → HfCp⁺ + Cl + 2 e⁻", "eV": {"ωB97M-V": 11.48, "PBE0-D3(BJ)": 11.37, "r²SCAN-D4": 11.48, "B2GP-PLYP-D3(BJ)": 11.45, "CCSD(T)": 11.48}, "agreement": "They agree on its sign, and span 0.11 eV (1% of ωB97M-V's).", "of_which_eV": {"zero-point": -0.02, "spin–orbit": -0.03}, "dissociation_energy_of_HfCpCl⁺_into_these_in_ωB97M-V_eV": 4.91}, {"dissociative ionisation": "e⁻ + HfCpCl → HfCp + Cl⁺ + 2 e⁻", "eV": {"ωB97M-V": 18.49, "PBE0-D3(BJ)": 18.44, "r²SCAN-D4": 18.61, "B2GP-PLYP-D3(BJ)": 18.41, "CCSD(T)": 18.22}, "agreement": "They agree on its sign, and span 0.39 eV (2% of ωB97M-V's).", "of_which_eV": {"zero-point": -0.04, "spin–orbit": -0.08}, "dissociation_energy_of_HfCpCl⁺_into_these_in_ωB97M-V_eV": 11.92}, {"dissociative attachment": "e⁻ + HfCpCl → HfCp⁻ + Cl", "eV": {"ωB97M-V": 5.28, "PBE0-D3(BJ)": 4.98, "r²SCAN-D4": 5.04, "B2GP-PLYP-D3(BJ)": 5.23, "CCSD(T)": 4.93}, "agreement": "They agree on its sign, and span 0.35 eV (7% of ωB97M-V's).", "of_which_eV": {"zero-point": -0.09, "spin–orbit": -0.03}, "dissociation_energy_of_HfCpCl⁻_into_these_in_ωB97M-V_eV": 5.89}, {"dissociative attachment": "e⁻ + HfCpCl → HfCp + Cl⁻", "eV": {"ωB97M-V": 1.92, "PBE0-D3(BJ)": 1.95, "r²SCAN-D4": 2.01, "B2GP-PLYP-D3(BJ)": 2.01, "CCSD(T)": 1.8}, "agreement": "They agree on its sign, and span 0.21 eV (11% of ωB97M-V's).", "of_which_eV": {"zero-point": -0.04, "spin–orbit": -0.06}, "dissociation_energy_of_HfCpCl⁻_into_these_in_ωB97M-V_eV": 2.53}, {"ion pair": "e⁻ + HfCpCl → HfCp⁺ + Cl⁻ + e⁻", "eV": {"ωB97M-V": 7.89, "PBE0-D3(BJ)": 7.85, "r²SCAN-D4": 7.9, "B2GP-PLYP-D3(BJ)": 7.95, "CCSD(T)": 7.96}, "agreement": "They agree on its sign, and span 0.11 eV (1% of ωB97M-V's).", "of_which_eV": {"zero-point": -0.02, "spin–orbit": 0.01}}]}], "notes": ["In ωB97M-V the lowest dissociative ionisation here is e⁻ + HfCpCl → HfCp⁺ + Cl + 2 e⁻, at 11.48 eV. It's the lowest in the other methods too.", "In ωB97M-V the lowest dissociative attachment here is e⁻ + HfCpCl → HfCp + Cl⁻, at 1.92 eV. It's the lowest in the other methods too."]}, "structures": [{"species": "HfCpCl", "spin": "singlet", "⟨S²⟩_in_ωB97M-V": 0.45, "spins_relaxed": ["singlet", "triplet"], "electronic_energies_of_other_low_spins_over_this_one_eV": {"triplet": {"ωB97M-V": 0.25, "PBE0-D3(BJ)": 0.03, "r²SCAN-D4": -0.03, "B2GP-PLYP-D3(BJ)": 0.11}}, "starts_relaxed": {"by the learned potential": 50, "by DFT": 2}, "in_ωB97X-D3(BJ)": {"parts": [{"part": "Hf", "count": 1, "Hirshfeld_charge_e": 0.38, "Hirshfeld_spin": 0.0}, {"part": "Cp", "count": 1, "distances_Å": {"Hf–C": [2.486, 2.496, 2.499, 2.516, 2.517]}, "Hirshfeld_charge_e": -0.12, "Hirshfeld_spin": 0.0}, {"part": "Cl", "count": 1, "distances_Å": {"Hf–Cl": 2.343}, "Hirshfeld_charge_e": -0.26, "Hirshfeld_spin": 0.0}], "angles_degrees": {"Cl–Hf–Cp": [179]}, "zero_point_energy_eV": 2.31, "atoms_Å": "Hf 0.000 0.000 0.000; C -1.403 -1.706 -1.203; C -1.089 -0.694 -2.137; C -1.726 0.499 -1.718; C -2.433 0.218 -0.525; C -2.232 -1.144 -0.210; H -1.061 -2.730 -1.238; H -0.475 -0.811 -3.018; H -1.691 1.450 -2.228; H -3.027 0.920 0.042; H -2.635 -1.662 0.648; Cl 1.894 0.629 1.229"}}, {"species": "HfCpCl⁺", "spin": "doublet", "⟨S²⟩_in_ωB97M-V": 0.75, "starts_relaxed": {"by the learned potential": 18, "by DFT": 2}, "in_ωB97X-D3(BJ)": {"parts": [{"part": "Hf", "count": 1, "Hirshfeld_charge_e": 0.89, "Hirshfeld_spin": 0.86}, {"part": "Cp", "count": 1, "distances_Å": {"Hf–C": [2.362, 2.4, 2.401, 2.471, 2.472]}, "Hirshfeld_charge_e": 0.22, "Hirshfeld_spin": 0.13}, {"part": "Cl", "count": 1, "distances_Å": {"Hf–Cl": 2.29}, "Hirshfeld_charge_e": -0.11, "Hirshfeld_spin": 0.01}], "angles_degrees": {"Cl–Hf–Cp": [126]}, "zero_point_energy_eV": 2.342, "atoms_Å": "Hf 0.000 0.000 0.000; C -0.805 -1.894 -1.160; C -0.688 -0.861 -2.132; C -1.660 0.126 -1.827; C -2.362 -0.284 -0.672; C -1.834 -1.529 -0.247; H -0.210 -2.795 -1.118; H -0.007 -0.848 -2.970; H -1.826 1.039 -2.384; H -3.163 0.258 -0.185; H -2.173 -2.112 0.598; Cl 1.886 -1.013 0.813"}}, {"species": "HfCpCl⁻", "spin": "doublet", "⟨S²⟩_in_ωB97M-V": 0.76, "spins_relaxed": ["doublet", "quartet"], "electronic_energies_of_other_low_spins_over_this_one_eV": {"quartet": {"ωB97M-V": 0.52, "PBE0-D3(BJ)": 0.11, "r²SCAN-D4": 0.1, "B2GP-PLYP-D3(BJ)": 0.44}}, "starts_relaxed": {"by the learned potential": 36, "by DFT": 6}, "in_ωB97X-D3(BJ)": {"parts": [{"part": "Hf", "count": 1, "Hirshfeld_charge_e": -0.09, "Hirshfeld_spin": 0.79}, {"part": "Cp", "count": 1, "distances_Å": {"Hf–C": [2.459, 2.496, 2.51, 2.571, 2.58]}, "Hirshfeld_charge_e": -0.52, "Hirshfeld_spin": 0.21}, {"part": "Cl", "count": 1, "distances_Å": {"Hf–Cl": 2.404}, "Hirshfeld_charge_e": -0.39, "Hirshfeld_spin": 0.0}], "angles_degrees": {"Cl–Hf–Cp": [178]}, "zero_point_energy_eV": 2.27, "atoms_Å": "Hf 0.000 0.000 0.000; C -2.288 -0.894 0.112; C -1.655 -1.612 -0.944; C -1.438 -0.709 -2.010; C -1.924 0.553 -1.628; C -2.448 0.453 -0.321; H -2.637 -1.308 1.046; H -1.407 -2.662 -0.943; H -0.938 -0.936 -2.941; H -1.853 1.458 -2.213; H -2.897 1.256 0.243; Cl 2.088 0.445 1.106"}}], "notes_on_the_results": {"doubts": ["The methods disagree on the spin of HfCpCl: the triplet is lower in r²SCAN-D4, by up to 0.03 eV. The relaxed HfCpCl is taken as the singlet in every method.", "In ωB97M-V, HfCpCl is a mixture of spins (⟨S²⟩ is 0.45, against 0.00 for a pure singlet), and no energy is corrected for that.", "In the reference determinant of B2GP-PLYP-D3(BJ), HfCl is a mixture of spins (⟨S²⟩ is 0.90, against 0.75 for a pure doublet), which makes B2GP-PLYP-D3(BJ) less sure.", "In ωB97M-V, HfCl⁺ is a mixture of spins (⟨S²⟩ is 0.39, against 0.00 for a pure singlet), and no energy is corrected for that.", "In the reference determinant of CCSD(T), HfCp is a mixture of spins (⟨S²⟩ is 0.97, against 0.75 for a pure doublet), which makes CCSD(T) and B2GP-PLYP-D3(BJ) less sure.", "The methods disagree on the spin of HfCp⁺: the triplet is lower in PBE0-D3(BJ) and r²SCAN-D4, by up to 0.08 eV. The relaxed HfCp⁺ is taken as the singlet in every method.", "In ωB97M-V, HfCp⁺ is a mixture of spins (⟨S²⟩ is 0.61, against 0.00 for a pure singlet), and no energy is corrected for that.", "In the reference determinant of CCSD(T), HfCp⁻ is a mixture of spins (⟨S²⟩ is 2.22, against 2.00 for a pure triplet), which makes CCSD(T) and B2GP-PLYP-D3(BJ) less sure.", "In ωB97M-V, HfCpCl at the anion's structure is a mixture of spins (⟨S²⟩ is 0.50, against 0.00 for a pure singlet), and no energy is corrected for that."]}, "run_times": ["search over shapes, conformers and spins, with the learned potential OrbMol-v2, 2 runs (11 to 12 atoms): 37 to 53 s each on 4 vCPUs (AMD EPYC).", "ωB97X-D3(BJ) relaxations of a neutral species, with its vibrations, and its single points in four functionals and with spin–orbit coupling, and its ions at that structure, its Hartree–Fock orbitals and its dipole in small fields, in PySCF, 2 runs (11 to 12 atoms): 1,444 to 2,394 s each on 8 vCPUs (AMD EPYC).", "CCSD(T) in a quadruple-zeta basis, in PySCF, 12 runs (11 to 12 atoms): 1,171 to 4,463 s each on 16 vCPUs (AMD EPYC, Intel Xeon).", "search over the ions' shapes, conformers and spins, with the learned potential OrbMol-v2, 3 runs (10 to 12 atoms): 28 to 74 s each on 4 vCPUs (AMD EPYC).", "ωB97X-D3(BJ) relaxations of a cation, with its vibrations, and its single points in four functionals and with spin–orbit coupling, in PySCF, 2 runs (11 to 12 atoms): 960 to 2,828 s each on 8 vCPUs (AMD EPYC).", "ωB97X-D3(BJ) relaxations of an anion, with its vibrations, and its single points in four functionals and with spin–orbit coupling, in PySCF, 2 runs (11 to 12 atoms): 1,619 to 4,432 s each on 8 vCPUs (AMD EPYC).", "ωB97X-D3(BJ) relaxations of a neutral species, with its vibrations, and its single points in four functionals and with spin–orbit coupling, and its ions at that structure, its Hartree–Fock orbitals and its dipole in small fields, in PySCF, 3 runs (1 to 10 atoms): 20 to 519 s each on 4 vCPUs (AMD EPYC).", "CCSD(T) in a quadruple-zeta basis, in PySCF, 6 runs (1 to 2 atoms): 6 to 240 s each on 4 vCPUs (AMD EPYC, Intel Xeon).", "ωB97X-D3(BJ) relaxations of a cation, with its vibrations, and its single points in four functionals and with spin–orbit coupling, in PySCF, 3 runs (1 to 10 atoms): 14 to 537 s each on 4 vCPUs (AMD EPYC).", "ωB97X-D3(BJ) relaxations of an anion, with its vibrations, and its single points in four functionals and with spin–orbit coupling, in PySCF, 3 runs (1 to 10 atoms): 13 to 441 s each on 4 vCPUs (AMD EPYC).", "CCSD(T) in a quadruple-zeta basis, in PySCF, 3 runs (10 atoms): 145 to 487 s each on 8 vCPUs (AMD EPYC, Intel Xeon).", "a repeat of two charges' ωB97M-V single points, for the orbital between them, in PySCF, 3 runs (12 atoms): 240 to 280 s each on 8 vCPUs (Intel Xeon)."]}